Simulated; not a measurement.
{"formula": "CeHCl5", "space_group": "C2/c", "property": "band gap", "method": {"name": "HSE06, without phonons or spin–orbit coupling, but for the values that name the coupling", "program": "dft", "known_error": "In our three tests on gaps that end in an empty f level, HSE06 without spin–orbit coupling lay 0 to 1.1 eV above the measured optical gap."}, "notes": ["The change that spin–orbit coupling makes to the gap is from HSE06 made self-consistent with it."], "structure": {"cell": {"a": 6.794, "b": 12.458, "c": 9.074, "beta": 107.04}, "sites": [["Ce", "4c", 0.25, 0.25, 0], ["H", "4e", 0, 0.1451, 0.25], ["Cl", "4e", 0, 0.6481, 0.25], ["Cl", "8f", 0.0578, 0.1409, 0.4289], ["Cl", "8f", 0.208, 0.401, 0.1699]], "relaxed_in": "r²SCAN+rVV10", "starting_structure": "a calculated one from the Alexandria database"}, "values": {"band_gap_eV": 2.91, "gap_type": "direct", "valence_top_at": "Γ", "conduction_bottom_at": "Γ", "least_direct_gap_eV": 2.91, "band_gap_with_spin_orbit_eV": 2.8, "least_direct_gap_with_spin_orbit_eV": 2.8}, "ground_state": {"method": "r²SCAN+rVV10", "program": "dft", "energy_above_hull_meV_per_atom": 85, "band_gap_eV": 1.66, "magnetic_order": "none"}, "run_times": {"this_property": ["HSE06 single point with band energies, 2 runs (14 atoms, bands at 4 k-points): 76 s (12 k-points) and 4.8 min (30 k-points) on 16 vCPUs.", "r²SCAN+SOC single point with band energies (14 atoms, 18 k-points, with a search for the band edges over many further k-points): 9 s on 16 vCPUs (Intel Xeon).", "HSE06+SOC single point (14 atoms, 12 k-points): 6.9 min on 16 vCPUs (Intel Xeon).", "r²SCAN single point, 2 runs (14 atoms): 12 s (24 k-points) and 26 s (96 k-points) on 4 vCPUs (Intel Xeon).", "r²SCAN single point with band energies (14 atoms, 24 k-points, bands at 76 k-points): 8 s on 16 vCPUs (Intel Xeon).", "r²SCAN single point with band energies (14 atoms, 24 k-points, bands at 30 k-points): 22 s on 4 vCPUs (Intel Xeon).", "Together these used 3.6 vCPU-hours."]}}